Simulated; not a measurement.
{"formula": "La4AuAsTe2", "space_group": "P2/m", "property": "Bader charges", "method": {"name": "r²SCAN+rVV10, with Bader's analysis of the density", "program": "our DFT code", "known_error": "In our tests on over 100 crystals, our DFT code's and VASP's mean charges of an element differed by 0.01 e in the median, and by about 0.3 e at most, in perchlorates, where our DFT code's match a calculation with all the electrons."}, "notes": ["A Bader charge is not an oxidation state: in a salt it's usually smaller, and in an alloy it also counts how the atoms share the space.", "Our own script averages the atoms' charges, and gives any maximum of the density on a bond between two like atoms of a non-metal or metalloid to those atoms.", "Electrons between the atoms, as in an electride, count as an atom's unless the density has a maximum there.", "The values leave out spin–orbit coupling."], "caution": "The crystal's structure or ground state is in some doubt; see the notes after the results.", "structure": {"cell": {"a": 7.802, "b": 4.388, "c": 7.841, "beta": 108.91}, "sites": [["La", "2m", 0.2637, 0, 0.7706], ["La", "2n", 0.2435, 0.5, 0.2279], ["Au", "1a", 0, 0, 0], ["As", "1e", 0.5, 0.5, 0], ["Te", "1f", 0, 0.5, 0.5], ["Te", "1g", 0.5, 0, 0.5]], "relaxed_in": "r²SCAN+rVV10", "starting_structure": "a calculated one from the Alexandria database"}, "values": {"mean_charges_e": {"La": 1.57, "Au": -1.75, "As": -1.8, "Te": -1.36}, "mean_basin_volumes_Å3": {"La": 24.0, "Au": 37.9, "As": 35.9, "Te": 42.2}}, "ground_state": {"method": "r²SCAN+rVV10", "program": "our DFT code", "energy_above_hull_meV_per_atom": 57, "magnetic_order": "ferromagnetic", "kind_of_order_is_decided_in_this_method": false}, "notes_on_the_results": {"notes": ["The remaining notes are on the crystal's structure and ground state.", "The magnetic order is undecided, since the lowest states are too close to rank with confidence. DFT often gives a metal weak moments that the real one lacks, so this one's may not be real."]}, "run_times": {"this_property": ["Our DFT code, r²SCAN+rVV10 single point with Bader charges (8 atoms, 336 k-points, spin-polarised): 68 s on 16 vCPUs (AMD EPYC)."]}}